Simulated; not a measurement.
{"formula": "Ti5Ta2Nb4", "space_group": "C2/m", "property": "Bader charges", "method": {"name": "r²SCAN, with Bader's analysis of the density", "program": "our DFT code", "known_error": "In our tests on over 100 crystals, our DFT code's and VASP's mean charges of an element differed by 0.01 e in the median, and by about 0.3 e at most, in perchlorates, where our DFT code's match a calculation with all the electrons."}, "notes": ["Sites are numbered by element in the order of the structure's list, and are given only where an element's atoms differ by 0.05 e or more.", "A Bader charge is not an oxidation state: in a salt it's usually smaller, and in an alloy it also counts how the atoms share the space.", "Our own script averages the atoms' charges, and gives any maximum of the density on a bond between two like atoms of a non-metal or metalloid to those atoms.", "Electrons between the atoms, as in an electride, count as an atom's unless the density has a maximum there.", "The values leave out spin–orbit coupling."], "caution": "The crystal's structure or ground state is in some doubt; see the notes after the results.", "values": {"mean_charges_e": {"Ti": 0.67, "Ta": -0.52, "Nb": -0.57}, "charges_of_unlike_sites_e": {"Ti1": 0.81, "Ti2": 0.56, "Ti3": 0.7, "Nb1": -0.77, "Nb2": -0.38}, "mean_basin_volumes_Å3": {"Ti": 13.7, "Ta": 20.9, "Nb": 21.2}}, "structure": {"cell": {"a": 16.776, "b": 3.323, "c": 7.218, "beta": 104.04}, "sites": [["Ti", "2a", 0, 0, 0], ["Ti", "4i", 0.1799, 0, 0.9214], ["Ti", "4i", 0.2735, 0, 0.3624], ["Ta", "4i", 0.0906, 0, 0.4539], ["Nb", "4i", 0.3633, 0, 0.8074], ["Nb", "4i", 0.4518, 0, 0.2743]], "relaxed_in": "r²SCAN", "starting_structure": "a calculated one from the Alexandria database"}, "ground_state": {"method": "r²SCAN", "program": "our DFT code", "energy_above_hull_meV_per_atom": 65, "magnetic_order": "antiferromagnetic"}, "notes_on_the_results": {"notes": ["The remaining notes are on the crystal's structure and ground state.", "Only some starts reach its moments, and DFT often gives such a metal moments that the real one lacks, so this one's may not be real.", "In its magnetic order, a distortion strains the crystal by up to 0.6% and shifts atoms by up to 0.02 Å, which is averaged out in the structure that is given."]}, "run_times": {"this_property": ["Our DFT code, r²SCAN single point with Bader charges (22 atoms, 252 k-points, spin-polarised): 2.9 min on 16 vCPUs (AMD EPYC)."]}}